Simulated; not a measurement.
{"material": "amorphous Hf₀.₉Lu₀.₁O₁.₉₅ on monolayer MoTe₂", "family": "amorphous insulators on monolayer channels", "design": {"channel": "MoTe2", "host": "Hf", "guest": "Lu", "share": 0.1, "nitrogen": 0}, "what": "one periodic stack of amorphous Hf₀.₉Lu₀.₁O₁.₉₅ and monolayer MoTe₂, with two interfaces", "formula": "Hf41Lu4Mo12H8O92Te24", "method": "A stack is periodic, with one perfect trigonal prismatic sheet of 12 formula units between the two faces of a film of the insulator. The film was melted and quenched alone by the learned potential PET-MAD, with every mass set to 25 u, and four hydrogens on each face, which extra anions balance (two H₂O in an oxide). Restraints kept it within 21 Å, the anions apart, and each hydrogen on an anion near its face. That potential, with D3's dispersion, laid the sheet on the film and set the stack's height. Then r²SCAN+rVV10 relaxed its atoms for up to about eight steps at Γ, and r²SCAN at one other k-point lined up the sheet and the film's middle by the potentials at their atoms. The insulator's edges are medians over 6 cells of the glass alone, which PET-MAD quenched and r²SCAN relaxed. They are from PBE0 with 1/ε∞ of exact exchange, in one snapshot of PET-MAD's zero-point and 300 K vibrations. The sheet is cut from the 2H crystal, as r²SCAN+rVV10 relaxes that. Its edges are the free sheet's in HSE06, each moved as spin–orbit coupling moves r²SCAN's. The code is our DFT code, but for the crystal, the spin–orbit shifts and the glass's ε∞, which are VASP's.", "check_against_measurements": {"summary": "This method failed its check, against 20 barriers for holes by photoemission on MoS₂ and WS₂ of one or more layers. A change of insulator was 1.31 eV off (root mean square), where 0.5 was allowed and predicting no change gives 1.28. The values were 1.0 eV off, and the worst, one each of TiO₂ and ZnO, 2.5 eV. Three changes of channel on silica were 0.95 eV off, against 0.57. Six conduction edges by internal photoemission were from 0.4 eV too low to 1.4 eV too high. These figures are from before hydrogen was tethered to the anions in the melt. The channel's gap, which the barrier for electrons subtracts, is unchecked, as are the density, the permittivity and the bonds.", "properties": {}}, "caveats": ["The barriers rest on the dipoles of the film's faces, which the potential and the assumed amount of hydrogen set, and the standard errors leave that out. The potential feels no long-range field, and nothing keeps a film unpolarised. So a stack's barriers are for the film's middle, between faces whose own can differ by 2 eV. An insulator that is grown on a sheet may meet it quite differently, and its screening of the sheet's gap isn't included.", "A stack has a gap if r²SCAN gives it over 0.3 eV at its one k-point. The others are averaged in, and the mean is unsound if they are the majority.", "By our own rule, a cell is partly crystallised if its cations' strongest Bragg peak is over half a perfect crystal's. Glassy ones have 0.15 to 0.4 of it, and some lie between.", "The hybrid's gaps of these glasses can miss those of real films by about 2 eV either way. Silica's is 9.9 eV against a measured 8.9 (Afanas'ev and Stesmans, 2000).", "The quick quench leaves defects in some films, such as molecules of water, or silicon with under four anions."], "this_stack": {"electron_barrier_ev": 1.963, "hole_barrier_ev": 2.85, "r2scan_gap_at_one_k_point_ev": 1.481}, "mean_of_all_stacks": {"electron_barrier_ev": 1.745, "hole_barrier_ev": 3.071, "percent_with_a_gap": 100.0}, "partly_crystallised": false, "strongest_bragg_peak_of_the_cations": 0.282, "closest_pair_across_without_hydrogen": {"atoms": "Te–O", "angstrom": 3.18}, "hydrogens_on_no_anion": 0, "oxygens_with_two_or_more_hydrogens": 1, "quench_ps": 13.8, "structure_from_learned_potential": {"lattice_angstrom": [[12.271, 0.0, 0.0], [-6.135, 10.627, 0.0], [0.0, 0.0, 23.191]], "sites_fractional": [["Mo", 0.1735, 0.6827, 0.071], ["Te", 0.8409, 0.3508, 0.9931], ["Te", 0.8409, 0.3481, 0.1481], ["Mo", 0.3402, 0.0162, 0.0715], ["Te", 0.0053, 0.6821, 0.9945], ["Te", 0.0074, 0.6821, 0.149], ["Mo", 0.1763, 0.184, 0.0708], ["Te", 0.8413, 0.8477, 0.9935], ["Te", 0.839, 0.8487, 0.1502], ["Mo", 0.3401, 0.5163, 0.0697], ["Te", 0.0079, 0.1818, 0.9933], ["Te", 0.0074, 0.1832, 0.1454], ["Mo", 0.5064, 0.8488, 0.0703], ["Te", 0.1737, 0.5174, 0.9923], ["Te", 0.1737, 0.516, 0.1475], ["Mo", 0.5067, 0.3502, 0.0704], ["Te", 0.1733, 0.016, 0.9948], ["Te", 0.1748, 0.0176, 0.1494], ["Mo", 0.674, 0.6832, 0.0712], ["Te", 0.3406, 0.3489, 0.9923], ["Te", 0.3412, 0.3516, 0.1477], ["Mo", 0.8399, 0.0136, 0.0704], ["Te", 0.5081, 0.6829, 0.9926], ["Te", 0.5053, 0.6821, 0.1478], ["Mo", 0.6748, 0.1826, 0.07], ["Te", 0.3396, 0.8499, 0.9935], ["Te", 0.3408, 0.8488, 0.1485], ["Mo", 0.8402, 0.5154, 0.0717], ["Te", 0.5057, 0.1818, 0.9937], ["Te", 0.5099, 0.1851, 0.1471], ["Mo", 0.0068, 0.8495, 0.0724], ["Te", 0.6745, 0.5163, 0.9938], ["Te", 0.6728, 0.5157, 0.1484], ["Mo", 0.0076, 0.351, 0.0696], ["Te", 0.6739, 0.0141, 0.9932], ["Te", 0.6734, 0.0151, 0.1472], ["O", 0.8787, 0.9703, 0.3302], ["Hf", 0.3323, 0.7846, 0.749], ["Hf", 0.1446, 0.8309, 0.5061], ["O", 0.6645, 0.1916, 0.8796], ["O", 0.6153, 0.1771, 0.654], ["Hf", 0.2742, 0.6591, 0.473], ["Hf", 0.9133, 0.1954, 0.7268], ["O", 0.3949, 0.3015, 0.5102], ["Hf", 0.9022, 0.6824, 0.4179], ["O", 0.3914, 0.7137, 0.8092], ["O", 0.9865, 0.6091, 0.7187], ["O", 0.2294, 0.7396, 0.5409], ["O", 0.0274, 0.6367, 0.4648], ["O", 0.039, 0.3304, 0.3872], ["O", 0.4111, 0.0625, 0.2799], ["O", 0.8711, 0.363, 0.4701], ["Hf", 0.0225, 0.1894, 0.4477], ["O", 0.6739, 0.7861, 0.8196], ["O", 0.2328, 0.7512, 0.6654], ["O", 0.7956, 0.0048, 0.7504], ["Hf", 0.063, 0.5571, 0.6499], ["Hf", 0.5199, 0.6821, 0.7723], ["O", 0.0062, 0.847, 0.6833], ["Hf", 0.6133, 0.4161, 0.5266], ["O", 0.0084, 0.208, 0.5461], ["O", 0.5608, 0.2952, 0.3254], ["Hf", 0.9236, 0.7719, 0.6059], ["O", 0.5391, 0.4485, 0.5982], ["O", 0.3712, 0.2613, 0.4067], ["O", 0.7194, 0.1729, 0.5491], ["O", 0.4322, 0.692, 0.4182], ["O", 0.1026, 0.1617, 0.3774], ["O", 0.4718, 0.775, 0.7059], ["O", 0.6179, 0.4898, 0.7274], ["O", 0.8597, 0.7082, 0.7885], ["O", 0.2819, 0.2746, 0.2866], ["O", 0.2209, 0.4937, 0.2854], ["Hf", 0.7134, 0.1907, 0.4597], ["Hf", 0.0145, 0.4732, 0.41], ["Hf", 0.0042, 0.484, 0.7771], ["O", 0.6462, 0.8676, 0.3751], ["O", 0.7892, 0.6268, 0.6543], ["O", 0.2642, 0.0122, 0.4969], ["O", 0.4368, 0.5259, 0.7092], ["O", 0.2569, 0.0515, 0.721], ["Lu", 0.6314, 0.9842, 0.6971], ["O", 0.3161, 0.4524, 0.3773], ["Hf", 0.1498, 0.3977, 0.5529], ["Hf", 0.1865, 0.8937, 0.6677], ["O", 0.2836, 0.38, 0.6065], ["O", 0.0176, 0.9498, 0.7992], ["O", 0.7886, 0.76, 0.4334], ["O", 0.1888, 0.3133, 0.4824], ["O", 0.6095, 0.0432, 0.3971], ["Lu", 0.2718, 0.8865, 0.3616], ["O", 0.1081, 0.4905, 0.4915], ["O", 0.4991, 0.6605, 0.6069], ["Hf", 0.5443, 0.6739, 0.5244], ["O", 0.4246, 0.2713, 0.6793], ["Hf", 0.3468, 0.6379, 0.3351], ["O", 0.9459, 0.7758, 0.5133], ["O", 0.8088, 0.4358, 0.7887], ["Hf", 0.7006, 0.4139, 0.3842], ["O", 0.3512, 0.7944, 0.3156], ["Hf", 0.8348, 0.865, 0.5037], ["O", 0.7029, 0.5679, 0.364], ["O", 0.6661, 0.8564, 0.4928], ["Hf", 0.5286, 0.0709, 0.5761], ["O", 0.0495, 0.6225, 0.8328], ["O", 0.1812, 0.1296, 0.6104], ["O", 0.9754, 0.3129, 0.7944], ["Hf", 0.0324, 0.9637, 0.3731], ["O", 0.4671, 0.5084, 0.8173], ["O", 0.3064, 0.2161, 0.8168], ["O", 0.5214, 0.6521, 0.3055], ["O", 0.7179, 0.7084, 0.566], ["O", 0.9808, 0.1913, 0.2862], ["Hf", 0.766, 0.0402, 0.3529], ["O", 0.6865, 0.0818, 0.2886], ["Hf", 0.8053, 0.5702, 0.7339], ["Hf", 0.6078, 0.6021, 0.6495], ["O", 0.9201, 0.7848, 0.3431], ["Hf", 0.3542, 0.1876, 0.3282], ["O", 0.9137, 0.3825, 0.6918], ["Hf", 0.1761, 0.3349, 0.3256], ["O", 0.608, 0.2968, 0.4559], ["O", 0.9143, 0.9382, 0.5871], ["Hf", 0.8017, 0.2796, 0.6204], ["O", 0.168, 0.5389, 0.7291], ["O", 0.3667, 0.0192, 0.6312], ["O", 0.0909, 0.8477, 0.4179], ["O", 0.7402, 0.2678, 0.3723], ["O", 0.7268, 0.1644, 0.7499], ["O", 0.2141, 0.5429, 0.6176], ["O", 0.9761, 0.4133, 0.5844], ["O", 0.0138, 0.0965, 0.7094], ["O", 0.9766, 0.0048, 0.4565], ["O", 0.3386, 0.537, 0.5098], ["O", 0.1904, 0.6038, 0.39], ["O", 0.9825, 0.6291, 0.5972], ["O", 0.1965, 0.8345, 0.759], ["O", 0.7518, 0.4053, 0.5743], ["O", 0.5484, 0.5293, 0.4809], ["O", 0.8201, 0.1302, 0.6486], ["Hf", 0.4378, 0.3669, 0.7553], ["O", 0.4468, 0.7748, 0.5193], ["Lu", 0.7219, 0.7482, 0.3459], ["O", 0.4583, 0.9749, 0.7402], ["O", 0.5254, 0.2471, 0.775], ["Hf", 0.1514, 0.106, 0.7594], ["O", 0.7769, 0.5255, 0.4752], ["Hf", 0.8197, 0.8603, 0.7688], ["Hf", 0.0171, 0.116, 0.6175], ["Hf", 0.5277, 0.8748, 0.4422], ["O", 0.0671, 0.2963, 0.6614], ["O", 0.1937, 0.0151, 0.3314], ["O", 0.8318, 0.1231, 0.4344], ["Hf", 0.3585, 0.2654, 0.5977], ["Hf", 0.9151, 0.5083, 0.5272], ["Hf", 0.3666, 0.4141, 0.4524], ["Hf", 0.0521, 0.7813, 0.8099], ["Hf", 0.5804, 0.1356, 0.3302], ["Hf", 0.4545, 0.1259, 0.7021], ["O", 0.6829, 0.7498, 0.7107], ["O", 0.4164, 0.0785, 0.3856], ["O", 0.5221, 0.0508, 0.4898], ["O", 0.4971, 0.218, 0.5586], ["Hf", 0.4132, 0.1544, 0.467], ["Hf", 0.2406, 0.4336, 0.6844], ["O", 0.5398, 0.9333, 0.615], ["O", 0.1378, 0.8719, 0.8804], ["O", 0.2467, 0.3039, 0.7378], ["O", 0.1184, 0.8707, 0.5883], ["Lu", 0.3789, 0.7477, 0.6076], ["O", 0.8944, 0.5241, 0.3731], ["O", 0.3348, 0.8377, 0.4376], ["Hf", 0.6839, 0.2566, 0.8021], ["H", 0.5008, 0.5707, 0.2904], ["H", 0.9576, 0.195, 0.2464], ["H", 0.3984, 0.0381, 0.2399], ["H", 0.9591, 0.1016, 0.2935], ["H", 0.6742, 0.1262, 0.8975], ["H", 0.1819, 0.8379, 0.9014], ["H", 0.3391, 0.1727, 0.8392], ["H", 0.4592, 0.5024, 0.8585]]}, "structure_after_r2scan": {"lattice_angstrom": [[12.271, 0.0, 0.0], [-6.135, 10.627, 0.0], [0.0, 0.0, 23.191]], "sites_fractional": [["Mo", 0.0847, 0.6866, 0.0775], ["Te", 0.7392, 0.3577, 0.9962], ["Te", 0.7393, 0.3552, 0.1567], ["Mo", 0.2281, 0.0124, 0.0758], ["Te", 0.9074, 0.687, 0.0041], ["Te", 0.9066, 0.6882, 0.1495], ["Mo", 0.084, 0.1876, 0.0741], ["Te", 0.7408, 0.8543, 0.9958], ["Te", 0.7411, 0.8546, 0.1569], ["Mo", 0.2266, 0.5098, 0.0755], ["Te", 0.9046, 0.1892, 0.0026], ["Te", 0.9056, 0.1898, 0.1453], ["Mo", 0.4096, 0.8655, 0.0776], ["Te", 0.073, 0.5233, 0.9952], ["Te", 0.0734, 0.5207, 0.1575], ["Mo", 0.4067, 0.369, 0.0746], ["Te", 0.0726, 0.02, 0.9945], ["Te", 0.0731, 0.0229, 0.1555], ["Mo", 0.5852, 0.6884, 0.0766], ["Te", 0.2388, 0.3559, 0.9944], ["Te", 0.2384, 0.3543, 0.1542], ["Mo", 0.7281, 0.0081, 0.076], ["Te", 0.4075, 0.688, 0.0041], ["Te", 0.4055, 0.6855, 0.1497], ["Mo", 0.5859, 0.1887, 0.0756], ["Te", 0.2433, 0.8544, 0.0], ["Te", 0.2413, 0.8571, 0.1564], ["Mo", 0.7275, 0.5111, 0.077], ["Te", 0.4071, 0.1895, 0.0029], ["Te", 0.4071, 0.1919, 0.1469], ["Mo", 0.9069, 0.8657, 0.076], ["Te", 0.5752, 0.5241, 0.9956], ["Te", 0.5711, 0.5208, 0.1565], ["Mo", 0.9069, 0.3706, 0.0757], ["Te", 0.5728, 0.0197, 0.9965], ["Te", 0.5759, 0.0221, 0.1562], ["O", 0.9102, 0.9771, 0.3299], ["Hf", 0.3526, 0.7789, 0.7477], ["Hf", 0.1719, 0.8279, 0.5051], ["O", 0.7092, 0.1986, 0.8803], ["O", 0.64, 0.1755, 0.6536], ["Hf", 0.2971, 0.6544, 0.4724], ["Hf", 0.9372, 0.1939, 0.725], ["O", 0.4191, 0.2979, 0.5093], ["Hf", 0.9269, 0.682, 0.418], ["O", 0.4097, 0.7055, 0.8076], ["O", 0.0103, 0.6067, 0.7166], ["O", 0.2512, 0.7316, 0.5415], ["O", 0.0532, 0.6351, 0.4646], ["O", 0.0624, 0.3261, 0.3842], ["O", 0.4538, 0.0856, 0.2725], ["O", 0.8959, 0.3623, 0.4687], ["Hf", 0.0502, 0.1879, 0.4453], ["O", 0.692, 0.7838, 0.8188], ["O", 0.2571, 0.7501, 0.6638], ["O", 0.8193, 0.0023, 0.7474], ["Hf", 0.0886, 0.5567, 0.6478], ["Hf", 0.54, 0.6772, 0.7713], ["O", 0.0325, 0.8453, 0.6816], ["Hf", 0.6375, 0.4135, 0.5261], ["O", 0.0328, 0.2054, 0.5445], ["O", 0.5889, 0.2942, 0.3265], ["Hf", 0.9496, 0.7707, 0.6044], ["O", 0.5628, 0.4452, 0.5973], ["O", 0.3985, 0.26, 0.4054], ["O", 0.7442, 0.173, 0.5481], ["O", 0.4551, 0.6935, 0.4169], ["O", 0.1364, 0.164, 0.3765], ["O", 0.4935, 0.7711, 0.7046], ["O", 0.6407, 0.4851, 0.725], ["O", 0.8786, 0.7028, 0.7849], ["O", 0.3194, 0.2833, 0.2859], ["O", 0.2472, 0.4956, 0.2841], ["Hf", 0.7397, 0.1886, 0.459], ["Hf", 0.0392, 0.4694, 0.4083], ["Hf", 0.0293, 0.4829, 0.7756], ["O", 0.6715, 0.8647, 0.3759], ["O", 0.8138, 0.6268, 0.6528], ["O", 0.2898, 0.0106, 0.4951], ["O", 0.4601, 0.5225, 0.7078], ["O", 0.2808, 0.0509, 0.72], ["Lu", 0.6544, 0.9824, 0.6961], ["O", 0.3407, 0.455, 0.3774], ["Hf", 0.1738, 0.3941, 0.552], ["Hf", 0.2128, 0.8938, 0.6662], ["O", 0.3085, 0.3763, 0.6053], ["O", 0.035, 0.9471, 0.7948], ["O", 0.8076, 0.7535, 0.4343], ["O", 0.2143, 0.3098, 0.4818], ["O", 0.6355, 0.0417, 0.3962], ["Lu", 0.2936, 0.8832, 0.3641], ["O", 0.1319, 0.4837, 0.4887], ["O", 0.5228, 0.6568, 0.6055], ["Hf", 0.5693, 0.671, 0.523], ["O", 0.4488, 0.2684, 0.6781], ["Hf", 0.3718, 0.6391, 0.334], ["O", 0.9718, 0.7757, 0.5113], ["O", 0.8339, 0.4321, 0.7867], ["Hf", 0.7274, 0.4123, 0.3841], ["O", 0.3801, 0.7999, 0.3168], ["Hf", 0.8591, 0.8644, 0.5023], ["O", 0.7268, 0.5647, 0.364], ["O", 0.6904, 0.8561, 0.4922], ["Hf", 0.5542, 0.0704, 0.5751], ["O", 0.0719, 0.6224, 0.8301], ["O", 0.2042, 0.1255, 0.6089], ["O", 0.0027, 0.3118, 0.7922], ["Hf", 0.0612, 0.9651, 0.3708], ["O", 0.495, 0.5052, 0.8161], ["O", 0.3283, 0.2136, 0.8155], ["O", 0.5457, 0.6552, 0.3035], ["O", 0.7415, 0.7052, 0.5637], ["O", 0.0347, 0.1933, 0.2761], ["Hf", 0.7907, 0.036, 0.3534], ["O", 0.719, 0.0828, 0.2883], ["Hf", 0.827, 0.5639, 0.7313], ["Hf", 0.6315, 0.5991, 0.6484], ["O", 0.9422, 0.7846, 0.3436], ["Hf", 0.3842, 0.1883, 0.3257], ["O", 0.9378, 0.3812, 0.6905], ["Hf", 0.2063, 0.3364, 0.323], ["O", 0.634, 0.2936, 0.4559], ["O", 0.9377, 0.9356, 0.5854], ["Hf", 0.8259, 0.2788, 0.6196], ["O", 0.1935, 0.5396, 0.7268], ["O", 0.3921, 0.0213, 0.63], ["O", 0.1153, 0.8464, 0.4165], ["O", 0.7679, 0.2668, 0.372], ["O", 0.7499, 0.1624, 0.7494], ["O", 0.2397, 0.5406, 0.616], ["O", 0.0009, 0.4122, 0.5828], ["O", 0.0397, 0.0983, 0.7067], ["O", 0.0011, 0.0017, 0.4536], ["O", 0.364, 0.5349, 0.5079], ["O", 0.2143, 0.604, 0.3889], ["O", 0.0057, 0.6273, 0.596], ["O", 0.221, 0.8341, 0.7577], ["O", 0.776, 0.4037, 0.5741], ["O", 0.5722, 0.5257, 0.4795], ["O", 0.8434, 0.1291, 0.6472], ["Hf", 0.4609, 0.3623, 0.7543], ["O", 0.4708, 0.7719, 0.5186], ["Lu", 0.744, 0.7429, 0.3466], ["O", 0.4801, 0.9704, 0.7385], ["O", 0.5506, 0.2442, 0.7748], ["Hf", 0.1738, 0.1037, 0.7582], ["O", 0.8014, 0.5234, 0.4746], ["Hf", 0.8379, 0.8555, 0.7685], ["Hf", 0.0405, 0.1129, 0.6159], ["Hf", 0.5514, 0.8741, 0.4427], ["O", 0.0915, 0.2966, 0.6584], ["O", 0.2231, 0.0132, 0.329], ["O", 0.8587, 0.1216, 0.4342], ["Hf", 0.3823, 0.2607, 0.5966], ["Hf", 0.9386, 0.5063, 0.526], ["Hf", 0.3909, 0.4098, 0.451], ["Hf", 0.0703, 0.7779, 0.8056], ["Hf", 0.6088, 0.1345, 0.3286], ["Hf", 0.4792, 0.1236, 0.7021], ["O", 0.7035, 0.7461, 0.7098], ["O", 0.4428, 0.0753, 0.384], ["O", 0.5475, 0.0466, 0.4889], ["O", 0.5225, 0.2162, 0.5573], ["Hf", 0.4389, 0.1528, 0.4651], ["Hf", 0.265, 0.4309, 0.6827], ["O", 0.5624, 0.9318, 0.6143], ["O", 0.1396, 0.8726, 0.8768], ["O", 0.2707, 0.3014, 0.7359], ["O", 0.1448, 0.8685, 0.5866], ["Lu", 0.4043, 0.7443, 0.6071], ["O", 0.9211, 0.5248, 0.3728], ["O", 0.3525, 0.8348, 0.4407], ["Hf", 0.7104, 0.255, 0.8023], ["H", 0.5259, 0.5825, 0.2799], ["H", 0.996, 0.1998, 0.2402], ["H", 0.4081, 0.017, 0.2458], ["H", 0.9921, 0.1036, 0.29], ["H", 0.7231, 0.133, 0.8947], ["H", 0.1833, 0.8458, 0.9028], ["H", 0.3583, 0.1722, 0.8409], ["H", 0.4885, 0.4997, 0.8576]]}, "definitions": "The barrier for holes is the channel's valence edge less the insulator's, and that for electrons is the insulator's conduction edge less the channel's. By our own rule, the glass's valence edge passes over one filled level for every 20 anions, which in oxides usually puts it 0.2 to 0.7 eV under the highest, and with nitrogen can put it further. Its conduction edge passes over up to as many empty levels that are spread over fewer than ten atoms.", "run_times": ["r²SCAN and HSE06 on the channel in our DFT code, 2 runs (3 to 12 atoms): 17 to 235 s each on 16 vCPUs (AMD EPYC, Intel Xeon).", "melt, quench and vibrations of the glass with PET-MAD, 6 runs (106 atoms): 2,102 to 2,278 s each on 4 vCPUs (AMD EPYC).", "r²SCAN relaxation of the glass in our DFT code, 6 runs (106 atoms): 373 to 878 s each on 16 vCPUs (AMD EPYC, Intel Xeon).", "levels of the glass in our DFT code, once with HSE06 and twice with dielectric-dependent PBE0, 6 runs (106 atoms): 499 to 894 s each on 16 vCPUs (AMD EPYC, Intel Xeon).", "melt and quench of the film with PET-MAD, 16 runs (145 atoms): 1,358 to 2,782 s each on 4 vCPUs (AMD EPYC, Intel Xeon).", "relaxation of the sheet on the film with PET-MAD and D3, 16 runs (181 atoms): 408 to 820 s each on 4 vCPUs (AMD EPYC, Intel Xeon).", "r²SCAN+rVV10 relaxation of the stack in our DFT code, 16 runs (181 atoms): 124 to 483 s each on 16 vCPUs (AMD EPYC, Intel Xeon)."]}